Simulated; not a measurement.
{"material": "amorphous SiO₂/largely crystalline HfO₂ with an oxide layer of 75% Lu and 25% Pm", "family": "dipole layers between amorphous silica and largely crystalline hafnia", "design": {"dopant": "Pm", "codopant": "Lu", "share": 75}, "added_cations_1e14_per_cm2": {"Lu": 5.44, "Pm": 1.81}, "method": "Learned potentials made this structure. NEP89 quenched the two films, and PET-MAD relaxed them, and then, with every mass set to 25 u, melted the middle of the stack at 5000 K, held it at 3200 K for 4.5 ps, cooled it to 1400 K in 9 ps and then to 100 K, and relaxed it. r²SCAN in our DFT code at 500 eV (PAW, Γ point, dipole correction) then relaxed it for up to 12 steps, towards 0.12 eV/Å. Atoms tagged 0 stayed where the potentials put them, and those tagged 2 moved as one body. The undoped stacks' and crystalline oxides' values were calculated beforehand in our DFT code, with the same PAW files. A threshold shift is the vacuum step of a blank, which is the same stack with a layer of HfO₂, less this stack's. The learned potential is poor for open 4f shells, so it melted La in place of Pm, and only the DFT relaxation tells the two apart. There Pm is trivalent, with its 4f electrons held in the core, so their levels are left out of the gap.", "check_against_measurements": "This method missed its check: for six elements, differences between mean shifts were 0.32 V off, where 0.25 was allowed and predicting no change gives 0.44. That supports a large change's direction, and not its size. The other quantities are unchecked. No measured shift was compared for Lu. No measured shift was compared for Pm.", "limits": "There is no silicon channel, gate metal or fixed charge, and the layer was put at the interface by hand. The potentials have no explicit long-range electrostatics. PET-MAD's energies favour large dipoles more than r²SCAN's do, so it probably exaggerates differences between layers. The slab's free faces can set its gap. The melt's height is fixed by an assumed volume for each oxide, which the added thickness mostly repeats.", "note": "This is one small glass. Its step scatters from glass to glass by 0.6 to 1.2 V, depending on the layer, so only the mean of many is a prediction. A state's shares are as our DFT code divides it among the atoms, and another division would give other shares.", "caution": "Some of these results are doubtful; see the notes after them.", "zero_of_the_shifts": "The blank only adds HfO₂ to HfO₂, which should shift nothing, yet its vacuum step lies 0.26 ± 0.05 V from that of the stack with no layer, for an unknown cause. So the zero of these shifts is unsure by about that much, and those from the blank were mostly more negative than the measured ones.", "threshold_shift_of_all_cells_V": {"mean": -0.288, "standard_error": 0.068, "cells": 128, "mean_from_the_stack_with_no_layer": -0.024}, "r2SCAN": {"vacuum_step_hafnia_less_silica_eV": -0.675, "slab_gap_eV": 3.731, "highest_filled_state_shares": {"O": 0.91, "Si": 0.01, "Hf": 0.0, "Pm": 0.0, "Lu": 0.08}, "lowest_empty_state_shares": {"O": 0.48, "Si": 0.02, "Hf": 0.43, "Pm": 0.01, "Lu": 0.07}, "threshold_shift_V": -0.293, "largest_force_left_eV_per_angstrom": 0.308, "dopants": {"Lu": {"effective_coordination_number": 4.98, "oxygen_bond_angstrom": 2.206, "share_of_its_oxygens_on_Si": 0.52, "share_of_its_oxygens_on_Hf": 0.64}, "Pm": {"effective_coordination_number": 6.08, "oxygen_bond_angstrom": 2.381, "share_of_its_oxygens_on_Si": 0.62, "share_of_its_oxygens_on_Hf": 0.46}}, "Si_O_Si_bridges": 39, "oxygens_on_one_Si": 18, "O_O_bonds": 0}, "structure_from_the_learned_potentials": {"cell_angstrom": [10.5, 10.5, 29.0], "elements": "O O O Si O O Si O O Si Si Si O O Si Si O Si O Si O Si Si Si O O Si O Si O O O Si Si O O Si O O Si O O Si O O O O O O O O O O Si O Si Si O O Si O O O O O O O O Si O O O O Hf Hf O O O O O O O O Hf Hf O O Hf O O O Hf O O O O Hf Hf O O O O Hf O Hf O O O Hf O Hf Hf O O O O O Hf Hf Hf O O O Hf Hf O O Hf O Hf O O O Hf O Hf O O O O Hf O Hf O Pm Pm O O O O O O O O Lu Lu O Lu Lu Lu Lu O O O", "tags": "01101111001111000100001000001101110101111011110100001100111001111000101021211221222121121211111111222211122221221211122112212211122222112112221111111111111111111111", "positions_angstrom": [[9.99, 1.163, 5.336], [5.868, 8.529, 10.789], [5.051, 2.03, 15.895], [6.334, 0.602, 7.126], [10.387, 8.311, 9.322], [5.106, 6.191, 13.304], [9.427, 1.516, 15.082], [10.132, 7.98, 11.813], [8.33, 4.993, 7.828], [7.31, 4.896, 9.092], [10.345, 1.75, 9.232], [4.593, 8.106, 9.932], [8.148, 9.15, 10.509], [10.495, 3.118, 10.128], [10.016, 8.405, 7.716], [2.273, 7.023, 6.946], [2.165, 5.665, 6.048], [7.257, 7.716, 10.808], [5.89, 4.426, 8.412], [10.462, 2.546, 6.125], [2.137, 4.033, 8.117], [7.879, 7.685, 5.902], [4.25, 3.346, 16.488], [8.198, 4.75, 6.212], [9.816, 9.944, 7.216], [5.176, 10.099, 6.574], [4.969, 8.501, 6.796], [7.59, 0.715, 6.107], [8.789, 4.229, 13.626], [7.229, 6.456, 9.744], [8.616, 7.689, 7.34], [0.151, 2.217, 15.98], [9.564, 4.317, 10.698], [0.14, 7.173, 10.551], [2.608, 6.528, 8.471], [8.032, 3.982, 10.213], [9.007, 10.452, 5.89], [7.278, 4.68, 13.267], [2.726, 4.706, 10.776], [7.592, 0.126, 9.969], [4.301, 6.571, 10.34], [3.49, 7.952, 6.351], [6.706, 6.215, 13.407], [9.98, 5.765, 10.104], [9.05, 0.911, 9.859], [4.045, 0.749, 11.25], [8.546, 9.016, 5.139], [6.677, 0.953, 10.963], [6.987, 0.029, 8.491], [0.841, 7.789, 6.995], [8.214, 6.169, 5.369], [1.482, 3.083, 5.764], [7.487, 7.108, 12.272], [5.392, 1.581, 11.795], [6.249, 7.796, 6.058], [5.566, 3.624, 7.013], [2.79, 6.091, 9.994], [7.042, 6.79, 14.876], [1.036, 0.806, 9.755], [2.477, 4.132, 6.532], [10.492, 2.224, 7.708], [5.023, 3.076, 11.337], [5.602, 1.301, 13.344], [3.378, 9.01, 10.462], [10.01, 9.158, 19.788], [5.664, 2.043, 7.326], [4.088, 3.887, 6.385], [4.992, 8.235, 8.384], [3.333, 9.876, 11.87], [6.736, 4.058, 5.965], [1.7, 6.968, 10.799], [9.41, 3.754, 5.782], [3.56, 0.436, 21.847], [9.008, 0.357, 19.76], [2.147, 5.693, 22.332], [2.378, 0.499, 18.167], [2.185, 4.142, 18.265], [8.768, 2.194, 23.812], [8.77, 9.19, 23.813], [9.984, 5.714, 19.962], [1.032, 0.443, 22.047], [6.283, 3.944, 22.047], [0.71, 9.194, 23.859], [1.192, 2.353, 17.76], [10.064, 0.442, 23.439], [2.315, 5.688, 20.227], [5.176, 0.645, 18.395], [2.148, 9.193, 22.333], [8.212, 0.968, 15.903], [8.769, 5.694, 23.814], [10.381, 0.545, 14.101], [8.744, 4.164, 19.691], [10.29, 3.659, 18.446], [4.785, 5.679, 19.808], [2.408, 9.249, 20.202], [4.729, 4.778, 15.915], [0.828, 5.661, 18.639], [1.016, 9.382, 14.967], [8.811, 7.437, 21.855], [3.518, 9.191, 23.805], [8.812, 0.438, 21.856], [0.71, 2.194, 23.86], [1.031, 9.428, 18.611], [1.893, 7.505, 18.401], [8.737, 6.863, 15.991], [6.284, 0.445, 22.047], [3.559, 3.94, 21.849], [1.031, 3.943, 22.044], [4.812, 7.443, 23.434], [10.48, 6.161, 16.852], [7.4, 9.194, 22.34], [2.146, 2.194, 22.332], [4.86, 8.961, 19.674], [5.958, 2.193, 23.86], [7.48, 7.2, 17.56], [7.556, 4.221, 17.942], [2.791, 2.191, 20.16], [4.811, 0.442, 23.433], [10.064, 3.942, 23.438], [3.729, 0.334, 19.655], [7.321, 5.577, 20.131], [1.033, 7.442, 22.046], [6.285, 7.444, 22.049], [4.631, 0.199, 14.752], [4.812, 3.943, 23.433], [5.958, 5.692, 23.861], [2.522, 2.761, 12.602], [3.605, 7.4, 19.587], [7.664, 10.261, 18.528], [7.398, 2.194, 22.339], [3.517, 2.191, 23.803], [3.518, 5.694, 23.804], [0.711, 5.692, 23.859], [10.064, 7.442, 23.438], [2.616, 0.305, 14.945], [6.282, 5.703, 18.404], [3.561, 7.439, 21.848], [2.684, 2.897, 16.19], [9.997, 7.934, 14.834], [8.809, 3.941, 21.856], [7.399, 5.694, 22.341], [5.958, 9.195, 23.86], [3.544, 4.053, 19.724], [0.42, 9.594, 16.734], [6.883, 1.922, 17.565], [2.781, 2.597, 10.059], [9.721, 4.388, 12.288], [2.298, 7.836, 15.159], [8.939, 2.694, 14.042], [4.748, 7.104, 17.707], [1.77, 10.027, 12.271], [2.632, 5.284, 14.208], [9.391, 5.243, 14.728], [7.947, 2.223, 20.086], [4.269, 6.8, 15.328], [3.802, 4.477, 12.659], [0.013, 1.034, 18.759], [1.743, 2.113, 14.375], [0.941, 6.203, 14.884], [10.484, 9.963, 11.234], [6.016, 9.049, 17.855], [4.761, 3.512, 18.104], [4.186, 9.445, 13.152], [5.283, 9.238, 15.85]]}, "structure_after_r2SCAN": {"cell_angstrom": [10.5, 10.5, 29.0], "elements": "O O O Si O O Si O O Si Si Si O O Si Si O Si O Si O Si Si Si O O Si O Si O O O Si Si O O Si O O Si O O Si O O O O O O O O O O Si O Si Si O O Si O O O O O O O O Si O O O O Hf Hf O O O O O O O O Hf Hf O O Hf O O O Hf O O O O Hf Hf O O O O Hf O Hf O O O Hf O Hf Hf O O O O O Hf Hf Hf O O O Hf Hf O O Hf O Hf O O O Hf O Hf O O O O Hf O Hf O Pm Pm O O O O O O O O Lu Lu O Lu Lu Lu Lu O O O", "tags": "01101111001111000100001000001101110101111011110100001100111001111000101021211221222121121211111111222211122221221211122112212211122222112112221111111111111111111111", "positions_angstrom": [[9.99, 1.163, 5.336], [5.845, 8.448, 10.828], [5.497, 2.156, 15.737], [6.334, 0.602, 7.126], [10.401, 8.342, 9.277], [5.164, 6.125, 13.18], [9.663, 1.454, 14.95], [10.218, 8.272, 11.805], [8.33, 4.993, 7.828], [7.31, 4.896, 9.092], [10.35, 1.825, 9.258], [4.6, 8.036, 9.925], [8.11, 9.109, 10.415], [10.472, 3.263, 10.03], [10.016, 8.405, 7.716], [2.273, 7.023, 6.946], [2.165, 5.665, 6.048], [7.256, 7.693, 10.738], [5.89, 4.426, 8.412], [10.462, 2.546, 6.125], [2.137, 4.033, 8.117], [7.879, 7.685, 5.902], [4.588, 3.424, 16.282], [8.198, 4.75, 6.212], [9.816, 9.944, 7.216], [5.176, 10.099, 6.574], [4.969, 8.501, 6.796], [7.59, 0.715, 6.107], [8.876, 4.198, 13.583], [7.169, 6.47, 9.648], [8.616, 7.689, 7.34], [0.448, 2.121, 15.777], [9.578, 4.442, 10.68], [0.154, 7.367, 10.576], [2.608, 6.528, 8.471], [8.036, 4.055, 10.254], [9.007, 10.452, 5.89], [7.344, 4.607, 13.251], [2.647, 4.68, 10.746], [7.64, 0.114, 9.947], [4.271, 6.504, 10.323], [3.49, 7.952, 6.351], [6.769, 6.147, 13.296], [9.903, 5.954, 10.215], [9.066, 0.955, 9.855], [4.118, 0.73, 10.99], [8.546, 9.016, 5.139], [6.746, 0.949, 10.971], [6.987, 0.029, 8.491], [0.841, 7.789, 6.995], [8.214, 6.169, 5.369], [1.482, 3.083, 5.764], [7.579, 7.008, 12.158], [5.382, 1.647, 11.575], [6.249, 7.796, 6.058], [5.566, 3.624, 7.013], [2.735, 6.079, 9.994], [7.107, 6.832, 14.736], [1.053, 0.966, 9.901], [2.477, 4.132, 6.532], [10.492, 2.224, 7.708], [5.016, 3.107, 11.005], [5.446, 1.625, 13.164], [3.393, 8.952, 10.443], [10.246, 9.123, 19.439], [5.664, 2.043, 7.326], [4.088, 3.887, 6.385], [4.992, 8.235, 8.384], [3.492, 9.899, 11.778], [6.736, 4.058, 5.965], [1.683, 6.978, 10.832], [9.41, 3.754, 5.782], [3.79, 0.448, 21.55], [9.32, 0.352, 19.489], [2.377, 5.705, 22.035], [2.69, 0.436, 17.859], [2.506, 4.229, 17.94], [8.998, 2.207, 23.515], [9.0, 9.202, 23.516], [10.243, 5.714, 19.713], [1.262, 0.456, 21.75], [6.513, 3.957, 21.75], [0.94, 9.206, 23.562], [1.57, 2.325, 17.58], [10.294, 0.455, 23.142], [2.564, 5.712, 19.947], [5.447, 0.712, 18.175], [2.378, 9.205, 22.035], [8.486, 0.931, 15.848], [8.999, 5.707, 23.517], [10.438, 0.463, 13.821], [9.029, 4.165, 19.402], [10.634, 3.634, 18.245], [5.039, 5.73, 19.562], [2.64, 9.256, 19.911], [4.808, 4.887, 15.652], [1.083, 5.666, 18.39], [1.377, 9.34, 14.612], [9.041, 7.45, 21.558], [3.748, 9.203, 23.508], [9.042, 0.451, 21.559], [0.94, 2.206, 23.563], [1.29, 9.411, 18.286], [2.18, 7.501, 18.095], [8.945, 6.932, 15.763], [6.514, 0.458, 21.75], [3.789, 3.952, 21.552], [1.261, 3.955, 21.747], [5.042, 7.455, 23.137], [10.661, 6.204, 16.651], [7.63, 9.206, 22.043], [2.376, 2.206, 22.035], [5.105, 9.003, 19.437], [6.188, 2.206, 23.563], [7.724, 7.254, 17.354], [7.848, 4.242, 17.657], [2.964, 2.229, 19.778], [5.041, 0.454, 23.135], [10.294, 3.955, 23.141], [3.972, 0.346, 19.384], [7.581, 5.568, 19.858], [1.263, 7.455, 21.749], [6.515, 7.457, 21.752], [4.787, 0.358, 14.627], [5.042, 3.955, 23.136], [6.188, 5.705, 23.564], [2.616, 2.558, 12.263], [3.851, 7.43, 19.325], [7.914, 10.32, 18.318], [7.628, 2.206, 22.042], [3.747, 2.204, 23.506], [3.748, 5.707, 23.507], [0.941, 5.704, 23.562], [10.294, 7.454, 23.141], [2.828, 0.39, 14.759], [6.56, 5.705, 18.174], [3.791, 7.451, 21.55], [3.084, 2.776, 16.072], [10.26, 7.915, 14.6], [9.039, 3.954, 21.559], [7.629, 5.706, 22.044], [6.188, 9.208, 23.563], [3.807, 4.11, 19.436], [0.78, 9.577, 16.386], [7.164, 1.952, 17.423], [2.809, 2.608, 9.941], [9.8, 4.389, 12.259], [2.595, 7.692, 14.792], [9.089, 2.671, 13.995], [5.038, 7.167, 17.479], [1.964, 9.943, 12.343], [2.312, 4.566, 13.985], [9.47, 5.257, 14.646], [8.199, 2.236, 19.763], [4.706, 7.092, 15.285], [3.864, 4.38, 12.494], [0.347, 0.996, 18.5], [1.985, 2.399, 14.217], [1.138, 6.119, 14.71], [10.557, 10.306, 11.618], [6.294, 9.111, 17.662], [5.14, 3.633, 17.88], [4.467, 9.586, 13.017], [5.462, 9.303, 15.661]]}, "notes_on_the_results": {"known_limit": "Where our DFT code holds a lanthanide's 4f shell in the core, it uses pslibrary's PAW files with an added f projector. That projector was set by agreement with VASP, so a repeat in VASP isn't wholly independent. "}, "run_times": ["melt and quench of 2 cells with the learned potential PET-MAD, 64 runs (164 atoms): 2,552 to 5,030 s each on 4 vCPUs (AMD EPYC, Intel Xeon).", "r²SCAN relaxation in our DFT code, 128 runs (164 atoms): 147 to 1,136 s each on 16 vCPUs (AMD EPYC, Intel Xeon).", "HSE06 single point in our DFT code, 4 runs (164 atoms): 464 to 1,301 s each on 16 vCPUs (AMD EPYC, Intel Xeon)."]}